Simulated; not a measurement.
{"formula": "BaCeO3", "space_group": "Pm-3m", "property": "electric field gradients and quadrupole couplings", "method": {"name": "r²SCAN", "program": "dft", "known_error": "In our tests on 74 crystals, 83 quadrupole couplings of various elements lay typically 10% from the measured ones, and within 25% four times in five, though small ones can be far off."}, "notes": ["The gradients are for atoms at rest. Vzz is the tensor's principal value of largest size. A coupling is the size of eQVzz/h, for the isotope's tabulated quadrupole moment Q (Stone, IAEA, INDC(NDS)-0833, 2021).", "Spin–orbit coupling is left out, which can move the gradients at and beside Ce. In our tests it moved some heavy elements' by next to nothing, and Bi's in Bi₂Se₃ by over half.", "The remaining notes are on the crystal's structure and ground state.", "The gap in r²SCAN is typically 20 to 30% too narrow, by our tests."], "values": {"sites": {"Ba": {"Vzz_1e21_V_per_m2": 0.0}, "Ce": {"Vzz_1e21_V_per_m2": 0.0}, "O": {"Vzz_1e21_V_per_m2": -2.17, "asymmetry": 0.0, "Vzz_axis": "along ⟨100⟩ (towards a neighbouring Ce)", "isotope": "17O", "quadrupole_coupling_size_MHz": 1.34, "highest_NQR_line_MHz": 0.403}}}, "structure": {"cell": {"a": 4.444}, "sites": [["Ba", "1a", 0, 0, 0], ["Ce", "1b", 0.5, 0.5, 0.5], ["O", "3c", 0, 0.5, 0.5]], "relaxed_in": "r²SCAN", "starting_structure": "a calculated one from the Materials Project"}, "ground_state": {"method": "r²SCAN", "program": "dft", "energy_above_hull_meV_per_atom": 48, "magnetic_order": "none"}, "notes_on_the_results": {"notes": ["Among the atoms of O, Vzz lies along 3 different directions.", "By Löwdin's projections, O's p orbital along the axis of Vzz holds 1.58 electrons, and the two across it 1.64 each on average. These counts move charge from anions to cations, so they compare only between sites with like neighbours, and to about 0.03 electron. In our tests an imbalance of under 0.2 electron followed the gradient poorly.", "The remaining notes are on the crystal's structure and ground state.", "The crystal lies 48 meV per atom above another structure of this formula, a measured one (COD 2106625) in space group Pnma."]}, "run_times": {"this_property": ["r²SCAN single point with electric field gradients (5 atoms, 500 k-points): 6 s on 4 vCPUs (AMD EPYC).", "r²SCAN single point (5 atoms, 500 k-points): 5 s on 4 vCPUs (AMD EPYC).", "Together these used 44 vCPU-seconds."]}}